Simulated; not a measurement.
{"property": "migration barrier, by several methods", "host": "BN", "host_structure": "zinc-blende", "defect": "interstitial Zr", "charge": 2, "unpaired_electrons": 0, "definition": "The highest point of the lowest path that was found on which the guest can travel without end in at least one direction, counted from the defect's lowest form (a form is a relaxed local minimum), at a fixed charge and spin. As for diffusion in equilibrium, the path needn't pass through that form, though a guest that starts there has to get out of it first. The guest may take a host atom's site while that atom stays beside it (within 3.3 Å for the lowest form, unless the path has a lower one, and about 4.7 Å on the way, or 0.3 Å more in the larger cell). It leaves out the energy to form the defect, and any trapping at others. That path is r²SCAN's, for travel in all three dimensions. A rough first look in r²SCAN tried the charges +4, +3 and +2. This one was taken as the lowest of those over part of the gap. It needn't be the stable one at a given Fermi level.", "in_every_method": "The structures are r²SCAN's, in fixed supercells on the host's r²SCAN lattice, and the other methods' values are at those. A method shares the doubts of those that it builds on. There is no zero-point, thermal or spin–orbit term, and the two functionals have no added dispersion term. The values are for supercells with no spin polarisation, and a state with opposite moments on two parts of the defect can be lower. A charged cell has a uniform background, and no correction, which would nearly cancel in a barrier.", "check_against_measurements": "Only the two functionals were set against measurements of anything like this defect. The search can miss a lower form or path, which no later method would mend, and a measured barrier can include trapping or be along a harder direction.", "methods": [{"method": "r²SCAN", "program": "dft", "how": "Plane-wave PAW DFT, on the host's r²SCAN lattice, with the supercell fixed and all atoms free. Forms were relaxed from many starts and joined by climbing-image elastic bands, in r²SCAN at 420 eV, in 128 sites with one mean-value k-point. The search then went on from its low forms and hops in 432 sites with the Γ point. In all it took 134 relaxations and 119 bands in r²SCAN. r²SCAN's barrier is from single points on the deciding structures, at 520 eV with one mean-value k-point. Those runs were made earlier, and aren't among the times below.", "known_error": "It missed 10 loosely measured barriers of interstitials, most in nitrides, by 0.43 eV on average (at worst 1.15 too low).", "barrier_eV": 3.68}, {"method": "HSE06", "program": "dft", "how": "r²SCAN's value, plus the change from r²SCAN to HSE06 in self-consistent single points, in 128 sites at 520 eV with one mean-value k-point.", "known_error": "With its own structures it did about as well as r²SCAN on those.", "barrier_eV": 3.7}, {"method": "RPA+ on r²SCAN's orbitals", "program": "dft", "how": "r²SCAN's value, plus the change from r²SCAN to exact exchange with random-phase correlation and a local short-range correction, evaluated once on r²SCAN's orbitals. That is for the whole cell of 128 sites at 500 eV, without the cores' correlation, at the one k-point (½, ½, 0).", "known_error": "It wasn't checked on this sort of defect, and was no nearer than r²SCAN to other guests' measured barriers. Another k-point moved its change by up to 0.24 eV in a test with a small gap, and by 0.03 or less in four others.", "barrier_eV": 3.54, "each_run_with_its_scf": ["15.3 minutes on 32 vCPUs, with 22 GiB", "16.4 minutes on 32 vCPUs, with 21 GiB"]}, {"method": "RPA+ on HSE06's orbitals", "program": "dft", "how": "HSE06's value, plus the change from HSE06 to exact exchange with random-phase correlation and a local short-range correction, evaluated once on HSE06's orbitals. That is for the whole cell of 128 sites at 500 eV, without the cores' correlation, at the one k-point (½, ½, 0).", "known_error": "It wasn't checked on this sort of defect, and was no nearer than r²SCAN to other guests' measured barriers. Other k-points moved its change by up to 0.05 eV in five hops in Si and Ge.", "barrier_eV": 3.58, "each_run_with_its_scf": ["16.9 minutes on 32 vCPUs, with 28 GiB", "16.4 minutes on 32 vCPUs, with 27 GiB"]}, {"method": "CCSD(T) embedded in RPA+", "program": "dft", "how": "The value in RPA+ on HSE06's orbitals, plus the change when coupled cluster with singles, doubles and perturbative triples replaces it for 66 electrons on and around 1 Zr, 3 B and 7 N, in the same cell and at the same k-point. It keeps about 8 to 11 virtual natural orbitals for each occupied one, with an MP2 correction for more. The rest of the crystal stays in RPA+.", "known_error": "It wasn't checked on this sort of defect, and was no nearer than r²SCAN to other guests' measured barriers. A larger region or more virtual orbitals moved it by up to 0.03 eV in five simple closed-shell hops.", "barrier_eV": 3.58, "each_run_with_its_scf_and_rpa": ["46.1 minutes on 32 vCPUs, with 38 GiB", "49.2 minutes on 32 vCPUs, with 38 GiB"]}], "warnings_in_those_runs": {"correlation_precision": "With these settings, the correlated method runs partly below double precision."}, "structures": {"about": "r²SCAN's places in the smaller cell, in Å, of the atoms near the change, at the minimum and then at the saddle, where like atoms are paired by nearness. The saddle needn't lie beside the minimum, so the arrows needn't show a single hop, and an atom's periodic image may be nearer to the guest than the place that is shown. A star marks CCSD(T)'s region.", "unit_cell_ang": [[3.61, 0.0, 0.0], [0.0, 3.61, 0.0], [0.0, 0.0, 3.61]], "supercell_ang": [[0.0, 7.219, 7.219], [7.219, 0.0, 7.219], [7.219, 7.219, 0.0]], "atoms": ["Zr* 0.00 0.00 0.00 → 0.11 0.86 0.70", "B* 1.66 -1.66 -0.68 → 0.14 -0.86 -0.30", "B* 1.64 -1.64 0.79 → 1.80 -1.79 0.01", "N* 0.84 -0.84 1.53 → 0.82 -1.08 0.95", "N* -1.21 -0.99 -1.09 → -1.11 -0.91 -0.93", "N* 2.62 -2.62 1.06 → 2.62 -2.62 0.92", "N* 2.66 -0.74 -1.10 → 2.60 -0.79 -0.89", "N* 0.74 -2.66 -1.10 → 0.78 -2.60 -0.91", "N* -1.16 1.16 1.07 → -1.64 1.04 0.92", "B* -0.20 -1.74 -1.96 → -0.13 -1.74 -1.91", "N* 0.99 1.21 -1.09 → 0.97 1.20 -1.09", "B -0.13 1.98 1.86 → 0.09 2.26 2.11", "N 0.78 1.08 2.79 → 0.84 1.06 2.76", "B 3.55 -1.66 1.90 → 3.51 -1.69 1.81", "B 1.66 -3.55 1.90 → 1.68 -3.51 1.82", "N 0.78 2.82 0.90 → 0.84 2.93 0.93", "B -0.18 -1.74 2.04 → -0.15 -1.80 1.87", "B 1.74 0.18 2.04 → 1.84 0.15 1.92", "B 1.74 1.98 -0.02 → 1.84 2.01 -0.11", "B 1.70 -3.55 -1.90 → 1.71 -3.50 -1.82", "B 3.55 -1.70 -1.90 → 3.51 -1.69 -1.80", "B 1.74 0.20 -1.96 → 1.73 0.16 -1.84", "B -1.98 -1.74 -0.02 → -2.00 -1.75 0.03", "B 3.48 -3.48 0.00 → 3.48 -3.48 0.01", "N 0.77 -0.77 -2.75 → 0.78 -0.78 -2.71", "N 0.76 -2.66 2.82 → 0.77 -2.62 2.74", "N 2.66 -0.76 2.82 → 2.61 -0.79 2.73", "N -0.99 -2.56 0.91 → -1.05 -2.63 0.93", "N 2.60 -2.60 -2.75 → 2.59 -2.58 -2.70", "N 2.56 0.99 0.91 → 2.62 1.02 0.90", "B 3.50 0.12 -0.01 → 3.52 0.11 0.00", "B -1.96 1.96 0.02 → -2.11 1.96 -0.02", "B -0.12 -3.50 -0.01 → -0.14 -3.52 0.02", "B -1.98 0.13 1.86 → -2.12 0.09 1.84", "B -1.97 0.11 -1.85 → -1.94 0.14 -1.80", "B -0.11 1.97 -1.85 → -0.09 1.97 -1.84", "N -1.02 2.82 -0.89 → -1.02 2.81 -0.87", "N -1.08 -0.78 2.79 → -1.02 -0.77 2.69", "N 2.58 -4.37 -0.90 → 2.58 -4.38 -0.90", "N 4.37 -2.58 -0.90 → 4.40 -2.59 -0.90", "N 0.79 -4.38 0.91 → 0.78 -4.39 0.91", "N 4.38 -0.79 0.91 → 4.40 -0.78 0.91", "B 1.69 -1.69 3.69 → 1.67 -1.69 3.63", "B 1.69 -1.69 -3.65 → 1.70 -1.67 -3.60", "B -0.12 3.73 0.01 → -0.13 3.76 0.01", "B -0.13 0.13 3.67 → -0.14 0.11 3.63", "N -1.02 1.02 -2.70 → -1.01 1.02 -2.69", "N -2.82 -0.78 0.90 → -2.91 -0.85 0.91", "N -1.03 2.85 2.73 → -1.04 2.88 2.75", "N -2.82 1.02 -0.89 → -2.90 1.02 -0.96", "N -1.05 -2.63 -2.77 → -1.03 -2.60 -2.72"]}, "run_times": ["r²SCAN single point, in the DFT code, 2 runs (129 atoms): 9 s each on 16 vCPUs (AMD EPYC).", "HSE06 single point, in the DFT code, 2 runs (129 atoms): 25 to 32 s each on 16 vCPUs (AMD EPYC).", "RPA+ single point on r²SCAN's orbitals, in the DFT code, 2 runs (129 atoms): 920 to 987 s each on 32 vCPUs (AMD EPYC).", "RPA+ single point on HSE06's orbitals, in the DFT code, 2 runs (129 atoms): 986 to 1,015 s each on 32 vCPUs (AMD EPYC).", "CCSD(T) within RPA+ single point on HSE06's orbitals, in the DFT code, 2 runs (129 atoms): 2,768 to 2,955 s each on 32 vCPUs (AMD EPYC)."]}